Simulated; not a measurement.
{"formula": "Er(SeO3)F", "space_group": "P2_1/c", "property": "lattice thermal conductivity", "of": {"temperature_K": 300}, "method": {"name": "the phonons' Boltzmann equation with three-phonon, four-phonon and isotope scattering, and wave-like tunnelling between branches, on forces from r²SCAN", "program": "Our DFT code, phono3py 4.13 and FourPhonon 1.3, with our own scripts for the force constants", "known_error": "In our test of r²SCAN near 300 K on 44 crystals that are bonded in three dimensions, it lay typically 13% above single crystals' measured values and 50% above polycrystals', and one in ten was off by a factor of 2."}, "notes": ["The crystal is taken as perfectly ordered, and any mixing of its elements on one kind of site, as in a solid solution, would usually lower the conductivity, and greatly if their masses differ widely.", "The conductivity is a mean over directions, for the perfect lattice as it is at 0 K, whether or not that survives to this temperature.", "The force constants were fitted to the forces in 70 randomly displaced supercells, with Born charges found by perturbation theory in our DFT code with r²SCAN.", "The strongest bonds set the cubic forces' share, which says little of a loosely held atom.", "The carriers' medians are weighted by the heat that each mode carries, and that of the free path needn't be the product of the other two. These medians follow whichever modes still carry the heat, so more scattering can raise them.", "Branches are counted from the lowest at each wavevector.", "The phonons' mesh has 245 wavevectors, and a listed mode's share of the heat is that of all its equivalent wavevectors together. The modes nearest Γ also stand for the longer waves that the mesh misses, so their shares, and those of the lowest frequencies, depend on the mesh.", "Tunnelling between branches is in the conductivity, and is left out of the shares of the heat and of the medians.", "The 4f levels of Er, which scatter phonons and hold heat in a real crystal, are left out.", "Wavevectors q are in the reciprocal axes of the conventional cell.", "Our tests of these vibrations against measurement had no crystal with a partly filled 4f shell in the core.", "The remaining notes are on the crystal's structure and ground state.", "Er is calculated as trivalent, with its 4f electrons held in the core, so their moment and levels are left out. Its PAW file is pslibrary's, regenerated with an added f projector that was set by agreement with VASP.", "The gap in r²SCAN is usually too narrow, but the 4f levels that are left out, above all Pr's and Tb's, can really lie inside a wide gap, and make the real one narrower still."], "values": {"conductivity_W_per_m_K": 2.9, "conductivity_by_axis_W_per_m_K": {"a": 3.4, "b": 2.6, "c": 2.6}, "principal_conductivities_W_per_m_K": [2.5, 2.6, 3.5], "isotopically_pure_conductivity_W_per_m_K": 2.9, "conductivity_in_100_nm_grains_W_per_m_K": 2.2, "conductivity_by_axis_within_one_100_nm_grain_W_per_m_K": {"a": 2.5, "b": 2.0, "c": 2.0}, "frequency_below_which_heat_is_carried_in_100_nm_grains_cm-1": {"50%": 57, "90%": 212}, "percent_of_heat_by_the_lowest_three_branches_in_100_nm_grains": 63, "lattice_thermal_diffusivity_mm2_per_s": 1.2, "isochoric_heat_capacity_MJ_per_m3_K": 2.49, "heat_carriers": {"median_free_path_nm": 26, "median_speed_km_per_s": 2.3, "median_lifetime_ps": 8.3, "percent_of_heat_capacity_that_carries_half_the_heat": 0.69}, "frequency_below_which_heat_is_carried_cm-1": {"50%": 50, "90%": 153}, "percent_of_heat_by_frequency_cm-1": {"0 to 50": 49, "50 to 100": 34, "100 to 150": 7, "150 to 200": 2, "200 to 250": 1, "250 to 300": 1, "300 to 350": 1, "over 350": 5}, "percent_of_heat_by_branch": {"1": 28, "2": 22, "3": 22, "4": 3, "5": 3, "6": 2, "7 to 72": 19}, "modes_that_carry_the_most_heat": [{"branch": 3, "at": "q = (1/7, 0, 0)", "equivalent_wavevectors": 2, "frequency_cm-1": 41, "speed_km_per_s": 5.2, "lifetime_ps": 21, "percent_of_heat": 4.0}, {"branch": 3, "at": "q = (1/7, 1/7, 0)", "equivalent_wavevectors": 4, "frequency_cm-1": 47, "speed_km_per_s": 4.6, "lifetime_ps": 14, "percent_of_heat": 3.5}, {"branch": 1, "at": "q = (0, 1/7, 0)", "equivalent_wavevectors": 2, "frequency_cm-1": 18, "speed_km_per_s": 2.5, "lifetime_ps": 75, "percent_of_heat": 3.0}, {"branch": 2, "at": "q = (1/7, 0, 0)", "equivalent_wavevectors": 2, "frequency_cm-1": 20, "speed_km_per_s": 2.6, "lifetime_ps": 59, "percent_of_heat": 2.7}, {"branch": 1, "at": "q = (1/7, 0, 0)", "equivalent_wavevectors": 2, "frequency_cm-1": 16, "speed_km_per_s": 2.2, "lifetime_ps": 80, "percent_of_heat": 2.7}, {"branch": 1, "at": "q = (0, 0, 1/5)", "equivalent_wavevectors": 2, "frequency_cm-1": 21, "speed_km_per_s": 2.1, "lifetime_ps": 61, "percent_of_heat": 2.5}, {"branch": 1, "at": "q = (0, 1/7, 1/5)", "equivalent_wavevectors": 4, "frequency_cm-1": 27, "speed_km_per_s": 2.2, "lifetime_ps": 33, "percent_of_heat": 2.3}, {"branch": 3, "at": "q = (1/7, 0, −1/5)", "equivalent_wavevectors": 2, "frequency_cm-1": 53, "speed_km_per_s": 4.5, "lifetime_ps": 13, "percent_of_heat": 2.2}], "heat_capacity_weighted_anharmonic_linewidth_percent_of_frequency": 2.2, "cubic_forces_at_classical_thermal_displacements_percent_of_harmonic": 15, "four_phonon_percent_of_heat_carrying_phonons_scattering": 6, "tunnelling_percent_of_conductivity": 10}, "structure": {"cell": {"a": 6.526, "b": 6.854, "c": 7.105, "beta": 98.58}, "sites": [["Er", "4e", 0.1377, 0.1413, 0.3245], ["Se", "4e", 0.3532, 0.6188, 0.2899], ["O", "4e", 0.1749, 0.0315, 0.6486], ["O", "4e", 0.1778, 0.6932, 0.7799], ["O", "4e", 0.4836, 0.1851, 0.361], ["F", "4e", 0.1636, 0.1179, 0.0252]], "relaxed_in": "r²SCAN", "starting_structure": "a calculated one from the Materials Project"}, "ground_state": {"method": "r²SCAN", "program": "our DFT code", "energy_above_hull_meV_per_atom": 0, "magnetic_order_without_4f_moments": "none"}, "notes_on_the_results": {"notes": ["The direction of the lowest principal value lies 16° from the normal to a and b.", "The conductivity would be 6% higher without four-phonon scattering, and unchanged in the relaxation-time approximation.", "Our own correction for the longest sound waves, which phono3py's mesh samples poorly, gives 15% of the conductivity.", "The grains' walls are taken to scatter every phonon. The conductivity in grains includes 0.30 W/(m K) of tunnelling, which was calculated again with the walls' scattering added to the modes' widths. The values by axis within one grain include tunnelling.", "Tunnelling isn't calculated again for the mean values without four-phonon scattering and with one isotope of each element, but is held at 0.30 W/(m K).", "By the fitted force constants, the lowest optical mode at Γ is 62 cm⁻¹, moving the atoms mostly along a, with 57% of its kinetic energy on Er, 30% on Se and 12% on O; and the lowest mode of the waves that double the cell, at q = (1/2, 0, 0), is 43 cm⁻¹, moving the atoms mostly along b, with 65% of its kinetic energy on Er, 15% on Se and 12% on O. A mode can be low because its atoms are heavy, so these shares needn't show which atom is held most loosely.", "A separate calculation of its harmonic spectrum, by frozen waves, found no imaginary mode at its own wavevectors."]}, "run_times": {"this_property": ["Drawing of randomly displaced supercells: 3 s on 4 vCPUs (AMD EPYC).", "Our DFT code, r²SCAN single point, 74 runs: from 9 s (72 atoms, 4 k-points) to 44 s (120 atoms, 2×2×2 k-mesh) on 16 vCPUs (AMD EPYC), summing to 23 min.", "Our DFT code, r²SCAN DFPT permittivity and Born charges with their ground state (24 atoms, 36 k-points): 2.5 min on 16 vCPUs (AMD EPYC).", "phono3py and FourPhonon, phonon Boltzmann transport with three-phonon scattering and randomly sampled four-phonon processes, after a fit of force constants to given forces (24 atoms, 245 three-phonon q-points): 6.0 min on 16 vCPUs (AMD EPYC).", "Together these used 8.5 vCPU-hours."]}}